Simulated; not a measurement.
{"formula": "MgSnSiO5", "space_group": "C2/c", "property": "electric field gradients and quadrupole couplings", "method": {"name": "r²SCAN", "program": "dft", "known_error": "In our tests on 74 crystals, 83 quadrupole couplings of various elements lay typically 10% from the measured ones, and within 25% four times in five, though small ones can be far off."}, "notes": ["The gradients are for atoms at rest. Vzz is the tensor's principal value of largest size. A coupling is the size of eQVzz/h, for the isotope's tabulated quadrupole moment Q (Stone, IAEA, INDC(NDS)-0833, 2021). A site's number counts its element's sites in the structure's order.", "Spin–orbit coupling is left out, which can move the gradients at and beside Sn. In our tests it moved some heavy elements' by next to nothing, and Bi's in Bi₂Se₃ by over half.", "The remaining notes are on the crystal's structure and ground state.", "The gap in r²SCAN is typically 20 to 30% too narrow, by our tests."], "caution": "Some of these results are doubtful; see the notes after them.", "values": {"sites": {"Mg": {"Vzz_1e21_V_per_m2": -3.47, "asymmetry": 0.99, "isotope": "25Mg", "quadrupole_coupling_size_MHz": 16.7, "highest_NQR_line_MHz": 4.42}, "Sn": {"Vzz_1e21_V_per_m2": -11.5, "asymmetry": 0.44}, "Si": {"Vzz_1e21_V_per_m2": -1.41, "asymmetry": 0.6}, "O1": {"Vzz_1e21_V_per_m2": -9.64, "asymmetry": 0.88, "isotope": "17O", "quadrupole_coupling_size_MHz": 5.97, "highest_NQR_line_MHz": 1.61}, "O2": {"Vzz_1e21_V_per_m2": 5.65, "asymmetry": 0.82, "isotope": "17O", "quadrupole_coupling_size_MHz": 3.5, "highest_NQR_line_MHz": 0.952}, "O3": {"Vzz_1e21_V_per_m2": 5.71, "asymmetry": 0.7, "isotope": "17O", "quadrupole_coupling_size_MHz": 3.53, "highest_NQR_line_MHz": 0.982}}}, "structure": {"cell": {"a": 6.547, "b": 8.45, "c": 7.184, "beta": 113.54}, "sites": [["Mg", "4e", 0, 0.3377, 0.25], ["Sn", "4a", 0, 0, 0], ["Si", "4e", 0, 0.6755, 0.25], ["O", "4e", 0, 0.1038, 0.25], ["O", "8f", 0.1272, 0.2118, 0.6455], ["O", "8f", 0.1662, 0.4491, 0.9145]], "relaxed_in": "r²SCAN", "starting_structure": "a calculated one from the Alexandria database"}, "ground_state": {"method": "r²SCAN", "program": "dft", "energy_above_hull_meV_per_atom": 89, "magnetic_order": "none"}, "notes_on_the_results": {"notes": ["Where the asymmetry is near 1, Vzz's sign and axis say little."]}, "run_times": {"this_property": ["r²SCAN single point with electric field gradients (16 atoms, 245 k-points): 4 s on 16 vCPUs (AMD EPYC)."]}}